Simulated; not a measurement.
{"property": "capture of carriers at a defect's level", "host": "monoclinic HfO₂", "formula": "HfO2", "space_group": "P2_1/c", "defect": "Sn on a site of Hf next to Zr on a site of Hf", "symbol": "Sn_Hf–Zr_Hf", "level": "(-1/-2)", "series": ["Capture at the levels of Sn_Hf–Zr_Hf in monoclinic HfO₂", "Capture at the (-1/-2) level of Sn_Hf in monoclinic HfO₂, alone and with a neighbouring defect", "Capture at the (-1/-2) level of Zr_Hf in monoclinic HfO₂, alone and with a neighbouring defect"], "method": "Every value is calculated by DFT, and not measured, in our plane-wave PAW DFT code. Each is under its method's name: the screened hybrid HSE06; DD-r²SCAN, which is r²SCAN with a share of 1/ε∞ = 0.22 of unscreened exact exchange; the middle-range hybrid HISS; or plain r²SCAN, whose gap is too narrow. The cell has 144 sites, on r²SCAN's lattice, with one mean-value k-point and smooth cutoffs centred on 510 eV (HSE06 and HISS) and 540 eV (DD-r²SCAN and r²SCAN). Each charge's start came from a search of many sites, shapes and spins in r²SCAN and HSE06, on an earlier build. HSE06 relaxed those starts. To find two states that a downhill path joins, one charge's structure is then given the other charge and relaxed. Each method relaxed both states at those spins, and followed each along the line through the minima, with closed shells kept unpolarised. Lower electronic states were searched for at both minima's structures, and not at the other points. The points take a looser SCF tolerance than the default, which moved a test's energy by under 0.2 meV. Where the carrier leaves its orbital on the defect, the difference of the two curves is extended as a straight line. Levels have Kumagai and Oba's correction (Phys. Rev. B 89, 195205), and count from that method's own band edges. The ions beyond the cell are added, as a second vibration that a point charge displaces, to the relaxation energies, Huang–Rhys factors, light, barriers and cross-sections. Cross-sections follow Alkauskas, Yan and Van de Walle (Phys. Rev. B 90, 075202), on each method's anharmonic curves. All take HSE06's electron–phonon coupling with the bands within 26 meV of the edge, uncorrected for the cell's charge, and a point charge's Sommerfeld factor at HSE06's harmonic mean mass. That analysis is by our own code. There is no spin–orbit coupling, dispersion term, vibrational entropy or narrowing of the gap by vibrations.", "lab_check": {"result": "This kind missed most of the marks that were set before it was compared with measurements. Only its levels passed. The figures are HSE06's, mostly for Si, Ge and GaN, and no gate oxide or silicon nitride was checked.", "levels": "Passed in HSE06 and DD-r²SCAN, and missed in the other two. 55 of 57 were found, and missed by 0.13 eV on average (10% of the gap), and by up to 0.67. DD-r²SCAN's missed by 0.13, HISS's by 0.18 and r²SCAN's by 0.28. Differences within a host missed by 0.14 eV, which is 90% of their mean size, though those over 0.2 eV had the right sign in 93% of pairs. The only three in oxides (Ga₂O₃ and ZnO) were all about 0.4 eV too shallow (34 to 71% of their depth). HSE06's gaps of GaN and AlN are 8% too narrow, and the other hybrids' 5 to 16% too wide. Oxides' gaps may be further off.", "relaxation_energies": "Missed. 20 were too large by 0.17 eV on average (53% of the measured mean), as an offset and not a factor, and the other hybrids' were larger still. In GaN about 0.07 eV of that comes from how the measured ones are defined. Changes within a host were good to 28%, and those over 0.1 eV had the right sign in 96% of pairs. Ten phonon energies were 37% too low, largely as they leave out the ions beyond the cell.", "light": "Missed. All 16 energies were too low, by 0.45 eV on average (17%; DD-r²SCAN's missed by 12% and HISS's by 11%) and by up to 1.3 in ZnO, though changes over 0.2 eV within a host all had the right sign. Ten widths in GaN were within 11% on average, but their order was unreliable.", "cross_sections": "Missed badly. 30 of 44 got a value. The 16 that release under three times their relaxation energy were off by a median factor of 10, and by up to 10⁵. The other 14 were off by a median factor of about 6,000, and by up to 10¹⁰ or more, nearly all too low, as were all 7 at attractive centres.", "barriers": "Missed. The cross-sections' own had a value for only 11, which missed by 0.02 eV on average, or as much as their size. Of the 16 classical barriers on the curves, 8 were under 0.1 eV, and the rest were 0.12 to 2.3 eV. So a high barrier or a small cross-section here doesn't show that the real capture is slow."}, "known_error": "A random sample, of 69 levels of 25 defects, was repeated in HSE06 in a cell about twice as large, at one k-point. In gaps over 2 eV the levels moved by 0.3% of the gap on average, the relaxation energies by 1.5% of their mean and the barriers by 5% of theirs. In narrower gaps those were 1.3%, 7% and 27%, the last mostly in a few cases. Cross-sections typically moved under twofold, but at worst by over 10⁵ (in Ge). By the later, fuller set of those repeats, about one in nine distances between the minima, and one in seven Huang–Rhys factors, moved by 10% or more. Searching 26 crossings in all coordinates changed their barriers by about 20% of their mean, and lowered 5 by over 0.1 eV. In a small cell, VASP's HSE06 repeated 172 sums of the two relaxation energies to 0.3% of their mean in the wider gaps, and to 0.5% in the narrower. In one more it ended in another electronic state, and was 55% higher. A barrier that rests on an extended curve is rough. Searching 61 defects again, with three times the random moves, found a lower state at 7 of their 183 stable charges (4%).", "definitions": "Q is the mass-weighted distance along the straight line from the higher charge's minimum (x = 0) to the lower's (x = 1). A charge's relaxation energy is its energy at the other's structure above its own minimum. Its phonon energy is from the cell's curvature along Q about that minimum, and its Huang–Rhys factor counts the phonons in its relaxation. A barrier on the curves is the least classical energy at which the two states meet, with the carrier at its band's edge. Tunnelling or a crossing off the line can make a real activation energy far lower, and a repulsive centre's field adds to it. Marcus's is (released − λ)²/4λ, for the mean relaxation energy λ, where the two are within twofold. A capture is inverted if it releases more than the final charge's relaxation energy. Light's energies are vertical ones, between the level and that band's edge. They're given where they lie in the gap and both charges keep the carrier on the defect, and don't show that it glows. A width is at half height, for a Gaussian. It takes one vibration along the line for all those in the cell, and so is narrower than they would give wherever soft and stiff ones both take part. A cross-section is for direct capture by many phonons alone, into one final structure, and is the coefficient over √(3kT/m), with the density-of-states mass. It leaves out capture through excited or hydrogen-like states, other vibrations, Auger capture and light, so a real one can be far larger. The carrier is taken to be in its band, though many oxides trap holes by themselves. A host's atom between the sites, with an empty site beside it, has sometimes just swung aside by about 1 Å, with its bonds whole. A small v is a vacancy.", "notes_with_values_in_HSE06_unless_they_name_another_method": ["In this host HSE06 traps a hole with no defect, about 0.11 eV from its band's edge. So a defect binds one only by as much as its level is deeper than that.", "Some of these results are doubtful; see the notes after them."], "band_gap_eV": {"HSE06": 5.72, "DD-r²SCAN": 6.58, "HISS": 6.58, "r²SCAN": 4.59}, "level_above_valence_band_eV": {"HSE06": 4.31, "DD-r²SCAN": 4.86, "HISS": 5.01, "r²SCAN": 3.6}, "distance_between_the_minima_u½Å": {"HSE06": 1.95, "DD-r²SCAN": 2.05, "HISS": 2.03, "r²SCAN": 1.96}, "longest_move_of_an_atom_Å": {"HSE06": 0.18, "DD-r²SCAN": 0.19, "HISS": 0.19, "r²SCAN": 0.18}, "part_of_each_relaxation_energy_from_ions_beyond_the_cell_eV": 0.28, "states": [{"charge": -1, "net_spin_μB": 1, "structure_in_HSE06": "One Sn lies on a 7-fold site of Hf, with 7 O at 2.06 to 2.51 Å. One Zr lies on a 7-fold site of Hf, with 7 O at 2.01 to 2.27 Å. Those two atoms are 3.87 Å apart.", "relaxation_energy_eV": {"HSE06": 1.17, "DD-r²SCAN": 1.23, "HISS": 1.29, "r²SCAN": 1.09}, "phonon_energy_meV": {"HSE06": 45, "DD-r²SCAN": 44, "HISS": 47, "r²SCAN": 42}, "Huang_Rhys_factor": {"HSE06": 23.0, "DD-r²SCAN": 25.0, "HISS": 25.0, "r²SCAN": 23.0}}, {"charge": -2, "net_spin_μB": 0, "structure_in_HSE06": "One Sn lies on a 7-fold site of Hf, with 7 O at 2.13 to 2.61 Å. One Zr lies on a 7-fold site of Hf, with 7 O at 1.97 to 2.27 Å. Those two atoms are 3.86 Å apart.", "relaxation_energy_eV": {"HSE06": 1.1, "DD-r²SCAN": 1.16, "HISS": 1.22, "r²SCAN": 0.97}, "phonon_energy_meV": {"HSE06": 43, "DD-r²SCAN": 42, "HISS": 44, "r²SCAN": 41}, "Huang_Rhys_factor": {"HSE06": 22.0, "DD-r²SCAN": 24.0, "HISS": 25.0, "r²SCAN": 20.0}}], "electron_capture": {"reaction": "Sn_Hf–Zr_Hf(-1) + e⁻ → Sn_Hf–Zr_Hf(-2)", "centre": "repulsive", "energy_released_eV": {"HSE06": 1.41, "DD-r²SCAN": 1.72, "HISS": 1.56, "r²SCAN": 0.98}, "barrier_on_the_curves_eV": {"HSE06": 0.03, "DD-r²SCAN": 0.09, "HISS": 0.03, "r²SCAN": 0.0}, "Marcus's_barrier_eV": {"HSE06": 0.02, "DD-r²SCAN": 0.06, "HISS": 0.02, "r²SCAN": 0.0}, "emitted_light_eV": {"HSE06": 0.31, "DD-r²SCAN": 0.57, "HISS": 0.34}, "absorbed_light_that_frees_the_carrier_eV": {"HSE06": 2.58, "DD-r²SCAN": 2.95, "HISS": 2.85, "r²SCAN": 2.07}, "direct_multiphonon_cross_section_at_300_K_cm²": {"HSE06": 1e-16, "DD-r²SCAN": 2.7e-17, "HISS": 1e-16, "r²SCAN": 2e-16}, "its_range_among_the_hybrids_in_decades": 0.6, "in_HSE06": {"coupling_eV_per_u½Å": 0.045, "coupling_taken_at": "Sn_Hf–Zr_Hf(-2)", "Sommerfeld_factor_at_300_K": 0.009, "coefficient_at_300_K_cm³_per_s": 9.4e-10, "cross_section_cm²": {"150 K": 2.3e-17, "450 K": 2e-16}, "its_activation_energy_near_300_K_eV": 0.05}}, "hole_capture": {"reaction": "Sn_Hf–Zr_Hf(-2) + h⁺ → Sn_Hf–Zr_Hf(-1)", "centre": "attractive", "energy_released_eV": {"HSE06": 4.31, "DD-r²SCAN": 4.86, "HISS": 5.01, "r²SCAN": 3.6}, "barrier_on_the_curves_eV": {"HSE06": "over 2.5", "DD-r²SCAN": "over 2.5", "HISS": "over 2.5"}, "Marcus's_barrier_eV": {"HSE06": 2.22, "DD-r²SCAN": "over 2.5", "HISS": "over 2.5", "r²SCAN": 1.61}, "emitted_light_eV": {"HSE06": 3.14, "DD-r²SCAN": 3.63, "HISS": 3.72, "r²SCAN": 2.51}, "its_width_at_0_K_eV": {"HSE06": 0.58, "DD-r²SCAN": 0.59, "HISS": 0.61, "r²SCAN": 0.56}, "absorbed_light_that_frees_the_carrier_eV": {"HSE06": 5.41, "DD-r²SCAN": 6.01, "HISS": 6.24, "r²SCAN": 4.57}, "doubts_on_the_cross_section": "In HSE06 the capture releases over three times its relaxation energy, where one vibration gives far too little, and other routes usually take over. An attractive centre often captures much faster through its hydrogen-like states.", "direct_multiphonon_cross_section_at_300_K_cm²": {"HSE06": "under 1e-24", "DD-r²SCAN": "under 1e-24", "HISS": "under 1e-24", "r²SCAN": "under 1e-24"}, "in_HSE06": {"coupling_eV_per_u½Å": 0.0026, "coupling_taken_at": "Sn_Hf–Zr_Hf(-1)", "Sommerfeld_factor_at_300_K": 30.0}}, "agreement_between_methods": {"the_level_lies": {"in the gap's upper half": "HSE06, DD-r²SCAN, HISS and r²SCAN"}, "the_lower_barrier_on_the_curves_is": {"the electron's": "HSE06, DD-r²SCAN, HISS and r²SCAN"}, "the_electron's_capture_is": {"inverted": "HSE06, DD-r²SCAN, HISS and r²SCAN"}, "the_hole's_capture_is": {"inverted": "HSE06, DD-r²SCAN, HISS and r²SCAN"}, "range_of_λ_among_the_hybrids_as_percent_of_its_mean": 10}, "atoms_in_HSE06": {"orbital_that_takes_the_carrier": "By Löwdin's projections at x = 0.5 and one k-point, which can make like atoms differ, it has 50% on Sn1 (mostly s) and 6% on O10 (mostly p), and 3% on the half of the atoms that is furthest from the defect.", "bonds_and_near_distances_that_change_most_Å_from_-1_to_-2": ["O12–Sn1 2.358 → 2.556", "O11–Sn1 2.343 → 2.526", "O10–Sn1 2.302 → 2.467", "O5–Sn1 2.149 → 2.250", "O13–Sn1 2.512 → 2.608", "Hf1–O10 2.158 → 2.077"], "columns": "atom | place at x = 0, in Å from the defect's middle | move to x = 1, in Å | moments at x = 0 and 1, in μB | Bader charges likewise", "nearest_atoms": ["Sn1 | -1.40 -1.32 0.24 | 0.04 -0.01 -0.04 | 0.40 0.00 | 2.10 1.55", "Zr1 | 1.40 1.32 -0.24 | 0.01 0.01 -0.01 | 0.02 0.00 | 2.71 2.70", "O1 | -0.31 0.30 -0.54 | 0.02 0.10 -0.01 | 0.06 0.00 | -1.33 -1.34", "O2 | 0.24 2.85 0.47 | 0.02 0.04 -0.01 | 0.00 0.00 | -1.35 -1.36", "O3 | 0.35 -2.38 0.51 | 0.13 0.03 0.01 | 0.06 0.00 | -1.35 -1.36", "O4 | 0.67 1.98 -2.15 | 0.03 0.01 -0.03 | 0.00 0.00 | -1.36 -1.36", "O5 | -0.71 -0.61 2.15 | 0.02 0.02 0.07 | 0.04 0.00 | -1.35 -1.36", "O6 | 2.07 -0.16 1.18 | 0.01 0.01 0.01 | 0.00 0.00 | -1.41 -1.41", "O7 | 2.98 2.44 -1.22 | 0.02 0.01 0.00 | 0.00 0.00 | -1.41 -1.41", "O8 | 2.50 -0.25 -1.44 | 0.00 0.00 0.00 | 0.00 0.00 | -1.41 -1.41", "O9 | 2.55 2.36 1.41 | 0.01 0.01 0.01 | 0.00 0.00 | -1.41 -1.41", "O10 | -2.20 -2.83 -1.30 | -0.09 -0.11 -0.12 | 0.08 0.00 | -1.38 -1.39", "O11 | -2.64 -2.90 1.44 | -0.11 -0.09 0.05 | 0.05 0.00 | -1.39 -1.39", "O12 | -3.14 -0.10 1.26 | -0.10 0.07 0.08 | 0.05 0.00 | -1.40 -1.40", "O13 | -2.71 -0.14 -1.55 | -0.04 0.05 -0.07 | 0.04 0.00 | -1.39 -1.39", "Hf1 | -1.07 -4.29 -2.41 | -0.01 0.00 -0.01 | 0.01 0.00 | 2.77 2.76"]}, "curves_in_HSE06": {"columns": "x | Q in u½Å | the cell's energy in eV above its own minimum, of Sn_Hf–Zr_Hf(-1) | of Sn_Hf–Zr_Hf(-2). Brackets mark a point that the curve leaves out, as one charge's electrons are changing their state there or before it, and a dash one that wasn't obtained.", "points": ["-2.22 | -4.31 | 3.674 | –", "-1.33 | -2.58 | 1.258 | (2.936)", "-0.81 | -1.58 | 0.571 | (2.205)", "-0.39 | -0.76 | 0.140 | 1.471", "0.00 | 0.00 | 0.000 | 0.813", "0.25 | 0.49 | 0.058 | 0.468", "0.50 | 0.97 | 0.229 | 0.210", "0.75 | 1.46 | 0.508 | 0.053", "1.00 | 1.95 | 0.888 | 0.000", "1.41 | 2.74 | 1.705 | 0.138", "1.85 | 3.60 | 2.837 | 0.592", "2.32 | 4.51 | 4.264 | 1.386", "2.83 | 5.51 | 6.019 | 2.581"]}, "host_crystal": {"primitive_cell_Å": ["5.1136 0.0000 -0.0068", "0.0000 5.1816 0.0000", "-0.8647 0.0000 5.2237"], "supercell_matrix": [[-1, 2, -1], [1, 2, 1], [2, -1, -1]], "nearest_image_Å": 12.4, "means_over_directions_in_r²SCAN": {"optical_permittivity": 4.55, "static_permittivity": 17.6, "mean_longitudinal_optical_phonon_meV": 83}, "masses_of_one_band_and_valley_in_HSE06": {"electron": {"density_of_states": 1.6, "harmonic_mean": 1.3}, "hole": {"density_of_states": 3.1, "harmonic_mean": 2.7}}}, "notes_on_the_results": {"notes_with_values_in_HSE06_unless_they_name_another_method": ["Sn_Hf–Zr_Hf(-1) is never the lowest charge (a negative U), by at least 0.23 eV: 0 and -2 are equal at 4.54 eV from the valence band's edge."]}, "run_times": ["HSE06 relaxation and search for lower electronic states in our DFT code, 3 runs (144 atoms): 30 to 36 s each on one H100.", "HSE06 in our DFT code: both charges' relaxations, the points of both curves, and the searches for lower electronic states (144 atoms): 225 s on one H100.", "HSE06 relaxation of the perfect supercell, and band edges in the primitive cell, in our DFT code (144 atoms): 19 s on one H200.", "HSE06 electron–phonon couplings with the band edges in our DFT code (144 atoms): 162 s on one H100.", "DD-r²SCAN in our DFT code: both charges' relaxations, the points of both curves, and the searches for lower electronic states (144 atoms): 296 s on one H100.", "DD-r²SCAN relaxation of the perfect supercell, and band edges in the primitive cell, in our DFT code (144 atoms): 17 s on one H200.", "HISS in our DFT code: both charges' relaxations, the points of both curves, and the searches for lower electronic states (144 atoms): 352 s on one H100.", "HISS relaxation of the perfect supercell, and band edges in the primitive cell, in our DFT code (144 atoms): 49 s on one H200.", "r²SCAN in our DFT code: both charges' relaxations, the points of both curves, and the searches for lower electronic states (144 atoms): 1,374 s on 32 vCPUs (Intel Xeon Platinum 8488C).", "r²SCAN relaxation of the perfect supercell, and band edges in the primitive cell, in our DFT code (144 atoms): 20 s on 32 vCPUs (AMD EPYC)."]}